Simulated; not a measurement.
{"formula": "NbICl3", "space_group": "Immm", "property": "refractive index and optical absorption", "method": {"name": "r²SCAN+rVV10 by independent particles, moved to HSE06's gap, without excitons, local fields, phonons or spin–orbit coupling", "program": "dft", "known_error": "In our tests on 54 crystals with direct gaps over 1.2 eV, it missed the refractive index measured below the gap by 3% on average, while Abbe numbers were about a quarter too high, and absorption near the edge was often only half the measured."}, "notes": ["Local fields would lower the index and the absorption most for light polarised perpendicular to its chains. If p, d or f levels of I form a band edge, spin–orbit coupling mixes them, which can brighten a weak or forbidden transition, though not one that parity forbids, and can shrink the spread between polarisations.", "The onsets share the error of HSE06's gap. We have no test on such crystals, and in our tests on other compounds of early transition metals HSE06 was usually wider than the measured gap, mostly an edge of absorption, by 0.4 to 1.0 eV.", "Coordinates of k are in the reciprocal axes of the conventional cell.", "The remaining notes are on the crystal's structure and ground state.", "The gap of a halide in r²SCAN+rVV10 is typically 25 to 35% too narrow, by our tests."], "caution": "Some of these results are doubtful; see the notes after them.", "structure": {"cell": {"a": 7.073, "b": 8.111, "c": 9.868}, "sites": [["Nb", "4e", 0.2242, 0, 0], ["I", "4i", 0, 0, 0.2279], ["Cl", "4j", 0.5, 0, 0.1666], ["Cl", "8n", 0.2418, 0.2854, 0]], "relaxed_in": "r²SCAN+rVV10", "starting_structure": "a calculated one from the Open Quantum Materials Database"}, "values": {"refractive_index_at_long_wavelengths": 2.32, "electronic_permittivity": 5.38, "refractive_index_at_589_nm": 2.58, "refractive_index_at_589_nm_by_polarisation": {"along a": 2.78, "along b": 2.51, "along c": 2.43}, "birefringence_at_long_wavelengths": 0.207, "birefringence_at_589_nm": 0.352, "abbe_number": null, "onset_of_direct_absorption_at_1_per_μm_eV": 2.35, "onset_above_band_gap_eV": 0.36, "onset_of_direct_absorption_at_10_per_μm_eV": 3.16, "direct_absorption_at_589_nm_per_μm": 0.3, "efficiency_of_an_ideal_solar_cell_0.5_μm_thick_by_direct_absorption_percent": 15.1}, "ground_state": {"method": "r²SCAN+rVV10", "program": "dft", "energy_above_hull_meV_per_atom": 14, "magnetic_order": "none"}, "notes_on_the_results": {"notes": ["Every transition is moved up by 0.77 eV, which makes the least direct gap 2.02 eV, as in HSE06. The band gap in HSE06 is 1.99 eV, and without phonons nothing is absorbed between the two.", "The transition across r²SCAN+rVV10's least direct gap, at a point near k = (0, 0.19, 0), is forbidden or nearly so: its Kane energy 2|p|²/m is under 0.01 eV. The first transition at that point whose mean Kane energy is 1 eV or more lies 1.31 eV higher.", "Direct absorption that is under 1 per μm, but can still matter in a thick piece, begins at the least direct gap of 2.02 eV.", "Some polarisation reaches 1 per μm at 2.23 eV, and at 2.56 eV all of them do, a spread of 0.33 eV. By axis, it is first reached at 2.29 eV along a, 2.23 eV along b and 2.51 eV along c. In between, the strongest absorption falls back to 0.77 per μm, at 2.27 eV.", "Up to 9 eV, the mean ε₂, smoothed by 0.1 eV, has peaks of 12 at 3.3 eV, 5.9 at 4.2 eV, 4.1 at 4.9 eV and 5.2 at 6.6 eV.", "Light of 589 nm lies above the direct gap, so the index there is the real part of a complex one, which we haven't tested and which can change fast with the wavelength. The mean index rises by 0.2301 from 656 to 486 nm, for an Abbe number of 6.9, which doesn't count, since the crystal absorbs at or near those wavelengths.", "Sunlight (AM1.5G) offers 14.9 mA/cm² above the band gap of 1.99 eV, of which a film 500 nm thick on a mirror, with no reflection at its front, absorbs 9.8. With only the radiative loss of a perfect absorber with that gap, a film's efficiency would be 15.1%.", "The remaining notes are on the crystal's structure and ground state.", "The crystal's relaxation began in space group C2/m with 10 atoms in the primitive cell, and ended within 0.03 Å of the higher symmetry of space group Immm."]}, "run_times": {"this_property": ["HSE06 single point with band energies (10 atoms, 60 k-points, bands at 7 k-points): 22 s on 16 vCPUs (AMD EPYC).", "r²SCAN+rVV10 single point with independent-particle optics (10 atoms, 72 k-points, 36-point k-mesh for the optics, 112 bands, k·p interpolation between the k-points): 36 s on 4 vCPUs (Intel Xeon).", "r²SCAN+rVV10 single point with independent-particle optics (10 atoms, 72 k-points, 1 k-point for the optics, 26 empty bands): 22 s on 4 vCPUs (Intel Xeon).", "Together these used 9.7 vCPU-minutes."]}}